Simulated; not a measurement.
{"formula": "BaCu5AgP2", "space_group": "P4/mmm", "property": "plasma frequency and Fermi velocity", "method": {"name": "r²SCAN", "program": "The DFT code and BoltzTraP2 26.3.1", "known_error": "In our tests on 28 metals, its plasma frequencies missed the measured ones by 13% in the median and were mostly too high, most of all in the magnets Fe and FeSn, at 1.7 and 2.6 times the measured."}, "notes": ["BoltzTraP2 interpolated the bands from 135 irreducible k-points. The sums over the Fermi surface are at 300 K, without spin–orbit coupling. The plasma frequency is Drude's, unscreened. All electrons are taken to have one mean free path λ, which isn't calculated. Correlations that make electrons heavier are left out."], "structure": {"cell": {"a": 4.126, "c": 8.867}, "sites": [["Ba", "1a", 0, 0, 0], ["Cu", "1d", 0.5, 0.5, 0.5], ["Cu", "4i", 0, 0.5, 0.3185], ["Ag", "1b", 0, 0, 0.5], ["P", "2h", 0.5, 0.5, 0.2098]], "relaxed_in": "r²SCAN", "starting_structure": "a calculated one from the Materials Project"}, "values": {"plasma_frequency_eV": 4.29, "rms_fermi_velocity_1e5_m_per_s": 7.58, "resistivity_times_mean_free_path_1e-16_ohm_m2": 21.2, "lowest_plasma_frequency_eV": 3.75, "highest_plasma_frequency_eV": 4.54, "resistivity_times_mean_free_path_along_best_axis_1e-16_ohm_m2": 19.1, "resistivity_times_mean_free_path_along_worst_axis_1e-16_ohm_m2": 27.0}, "ground_state": {"method": "r²SCAN", "program": "dft", "energy_above_hull_meV_per_atom": 17, "magnetic_order": "none"}, "notes_on_the_results": {"notes": ["The plasma frequency is 4.54 eV in the ab plane and 3.75 along c, with a root mean square of 4.29. On their own k-mesh, these sums have 0.21 states per eV and atom at the Fermi level.", "The resistivity times λ is 19.1 × 10⁻¹⁶ Ω m² in the ab plane and 27.0 along c, with a harmonic mean of 21.2."]}, "run_times": {"this_property": ["r²SCAN single point with band energies, 2 runs (9 atoms, 294 k-points): 21 s (bands at 60 k-points) and 31 s (bands at 135 k-points) on 4 vCPUs (AMD EPYC).", "r²SCAN single point with band energies (9 atoms, 294 k-points, bands at 320 k-points): 18 s on 16 vCPUs (AMD EPYC).", "BoltzTraP2, band interpolation and Boltzmann transport, 2 runs (9 atoms, 6 bands): 9 s (135 irreducible k-points) and 11 s (60 irreducible k-points) on 4 vCPUs (Intel Xeon).", "Together these used 9.6 vCPU-minutes."]}}